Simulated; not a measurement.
{"reaction": "GeMe(NH2)3 → Ge(NH2)3 + Me", "what": "Loss of Me from triamino(methyl)germane as a radical, in the gas", "ligands": {"Me": "methyl", "NH2": "amido"}, "about": "Each species is calculated as one uncharged molecule in vacuum, in its lowest form found, whatever its form in a real solid, liquid or vapour. Molecules are chosen to fill series, and some have never been made.", "series": ["Loss of Me from MMe(NH2)3 as a radical, in the gas", "Loss of X from Ge(NH2)3X as a radical, in the gas", "Loss of Me from GeMeZ3 as a radical, in the gas", "Loss of Me from GeMeₙ(NH2)₄₋ₙ as a radical, in the gas"], "method": {"program": "The DFT code, in Gaussian basis sets, with all electrons and scalar relativity (X2C).", "structures": "Shapes, conformers and spins were searched with the learned potential OrbMol-v2. The lowest few of each spin were then relaxed in PBE0-D3(BJ), which also gave the harmonic vibrations. That used x2c-TZVPPall on C and H, and the energies' basis on other atoms.", "energies": "Single points on those structures, each with a search for lower electronic states, in x2c-TZVPPall (quadruple zeta from K on) with added diffuse functions, and with no counterpoise correction. Open shells are unrestricted, and so is a singlet where that lowers it. Each species has the spin that is lowest in ωB97M-V, which is the main method. ωB97M(2) is a double hybrid.", "CCSD(T)": "On restricted Hartree–Fock orbitals, in x2c-TZVPPall, plus MP2's change on going to x2c-QZVPPall with added diffuse functions. Hf to Hg instead have cc-pwCVTZ-PP and cc-pwCVQZ-PP, with core potentials. The valence is correlated, with any shells just under it, and the rest is frozen. It isn't extrapolated to a complete basis.", "thermal_terms": "An ideal gas at 1 bar, of rigid rotors with PBE0-D3(BJ)'s unscaled harmonic vibrations. The entropy of modes under about 100 cm⁻¹ is damped by Grimme's formula. Only one conformer counts, so entropies and free energies of floppy molecules are rough. All the methods share these terms, and the spin–orbit shift.", "charges_and_bond_orders": "Intrinsic charges and spin populations come from the DFT code's own form of intrinsic atomic orbitals, and bond orders are Wiberg–Mayer indices in similar orbitals.", "spin_orbit_coupling": "Only degenerate radicals' first-order lowering is counted, from their PBE0 orbitals, or for a free atom from the DFT code's built-in PBE atom."}, "check_against_measurements": "On 36 measured main-group bond enthalpies (nearly all to H, halogens or alkyls, and none of them to Ga or In), ωB97M-V is off by a mean of 10 kJ/mol (3.1%), and passes the marks that were set beforehand. Its changes between like molecules are 18% off, and 40 of the 40 clear ones have the right sign. The other methods' mean errors are PBE0-D3(BJ) 4.7% on 39, r²SCAN-D4 5.4% on 39, ωB97M(2) 3.3%, CCSD(T) 3.3% on 38. Cases that the two ωB97M functionals were probably fitted to don't count for those.", "check_of_the_search": "Of 139 random reactions that were searched again, with 2.5 times the effort and other random starts, 0 of 263 species and 2 of 32 saddles came out over 4 kJ/mol lower. The largest fall in a barrier was 41 kJ/mol (13%). The reaction enthalpies moved by a mean of 0.1 kJ/mol (0.04%). That leaves out 1 whose repeat hadn't ended.", "products_less_reactants": {"enthalpy_at_298_K_kJ_per_mol": {"ωB97M-V": 324.8, "PBE0-D3(BJ)": 313.5, "r²SCAN-D4": 291.6, "ωB97M(2)": 333.2, "CCSD(T)": 331.2}, "agreement": "The 5 values agree on its sign. They span 42 kJ/mol, or 13% of ωB97M-V's.", "its_parts_kJ_per_mol": {"ωB97M-V electronic energy": 340.4, "spin–orbit shift": 0.0, "PBE0-D3(BJ) zero-point energy": -20.5, "heating to 298 K": 4.9}, "PBE0-D3(BJ)_entropy_at_298_K_J_per_mol_K": 157, "ωB97M-V_Gibbs_energy_at_1_bar_kJ_per_mol": {"298 K": 278, "500 K": 246, "700 K": 213}, "D3(BJ)_dispersion's_part_of_PBE0's_value_kJ_per_mol": 7.3}, "the_broken_bond_in_PBE0-D3(BJ)": {"ligand": "Me", "distances_Å": {"Ge–C": 1.938}, "bond_order": 0.86, "relaxed_force_constant_N_per_m": 267, "ligand's_intrinsic_charge_e": -0.26, "ligand's_Bader_charge_e": -0.38, "electronic_energy_to_part_the_unrelaxed_fragments_kJ_per_mol": 377, "their_relaxation_afterwards_kJ_per_mol": {"the rest": -16, "the ligand": -32}}, "ceilings_on_the_rate": {"method": "A rough ceiling, as no path was searched: the equilibrium constant, times the rate at which the two products would rejoin if every collision of hard spheres 5 Å across did so, and at most kT/h. A barrier to rejoining, a change of spin or the need to line up makes the real rate lower, perhaps by powers of ten. It's the forward rate alone, in the high-pressure limit, so a small molecule at a reactor's pressure can be far slower, and a surface far faster. The rates aren't checked against measurements, and an error of 10 kJ/mol changes one 8-fold at 300 °C. The methods share their entropies, whose error can be tenfold too, and isn't in the spread.", "200 °C": {"log10_of_the_rate_per_s": {"ωB97M-V": -17.6, "PBE0-D3(BJ)": -16.3, "r²SCAN-D4": -13.9, "ωB97M(2)": -18.5, "CCSD(T)": -18.3}, "spread_across_methods_in_powers_of_ten": 4.6, "in_ωB97M-V": {"set_by": "the products' parting", "ΔH_kJ_per_mol": 325, "log10_of_the_prefactor_of_exp(−ΔH/RT)_per_s": 18.3}}, "300 °C": {"log10_of_the_rate_per_s": {"ωB97M-V": -11.3, "PBE0-D3(BJ)": -10.3, "r²SCAN-D4": -8.3, "ωB97M(2)": -12.1, "CCSD(T)": -11.9}, "spread_across_methods_in_powers_of_ten": 3.8, "in_ωB97M-V": {"set_by": "the products' parting", "ΔH_kJ_per_mol": 325, "log10_of_the_prefactor_of_exp(−ΔH/RT)_per_s": 18.2}}, "400 °C": {"log10_of_the_rate_per_s": {"ωB97M-V": -7.0, "PBE0-D3(BJ)": -6.1, "r²SCAN-D4": -4.4, "ωB97M(2)": -7.6, "CCSD(T)": -7.5}, "spread_across_methods_in_powers_of_ten": 3.2, "in_ωB97M-V": {"set_by": "the products' parting", "ΔH_kJ_per_mol": 324, "log10_of_the_prefactor_of_exp(−ΔH/RT)_per_s": 18.2}}}, "species": [{"species": "GeMe(NH2)3", "name": "triamino(methyl)germane", "formula": "CH9GeN3", "spin": "singlet", "starts_relaxed": {"by the learned potential": 32, "by DFT, until clearly higher": 3}, "in_PBE0-D3(BJ)": {"bonds_to_the_centre": [{"ligand": "Me", "count": 1, "distances_Å": {"Ge–C": 1.938}, "bond_order": 0.86, "relaxed_force_constant_N_per_m": 267, "ligand's_intrinsic_charge_e": -0.26}, {"ligand": "NH2", "count": 2, "distances_Å": {"Ge–N": 1.836}, "bond_order": 0.86, "relaxed_force_constant_N_per_m": 312, "ligand's_intrinsic_charge_e": -0.36}, {"ligand": "NH2", "count": 1, "distances_Å": {"Ge–N": 1.825}, "bond_order": 0.88, "relaxed_force_constant_N_per_m": 334, "ligand's_intrinsic_charge_e": -0.34}], "angles_degrees": {"C–Ge–N": [107, 119], "N–Ge–N": [102, 120]}, "centre's_charge_e": {"intrinsic": 1.31, "Bader": 2.06}, "dipole_moment_D": 1.16, "highest_filled_level_eV": -6.8, "orbital_gap_eV": 6.35, "zero_point_energy_kJ_per_mol": 301.5, "entropy_at_298_K_J_per_mol_K": 379, "strongest_harmonic_infrared_bands_[cm⁻¹,km/mol]": [[528, 332], [551, 132], [681, 115], [913, 51], [1569, 103]], "atoms_Å": "Ge 0.000 0.000 0.000; C 1.059 0.373 -1.580; H 1.792 1.149 -1.361; H 0.412 0.709 -2.390; H 1.589 -0.523 -1.908; N -1.307 -1.192 -0.493; H -1.900 -1.497 0.266; H -0.984 -2.003 -0.999; N -0.979 1.340 0.759; H -0.432 2.104 1.128; H -1.715 1.706 0.173; N 1.172 -0.424 1.349; H 0.724 -0.682 2.216; H 1.860 -1.126 1.118"}}, {"species": "Ge(NH2)3", "name": "triamidogermanium", "formula": "H6GeN3", "spin": "doublet", "⟨S²⟩_in_ωB97M-V": 0.755, "starts_relaxed": {"by the learned potential": 32, "by DFT, until clearly higher": 1}, "in_PBE0-D3(BJ)": {"bonds_to_the_centre": [{"ligand": "NH2", "count": 3, "distances_Å": {"Ge–N": 1.847}, "bond_order": 0.95, "relaxed_force_constant_N_per_m": 284, "ligand's_intrinsic_charge_e": -0.31}], "angles_degrees": {"N–Ge–N": [105]}, "centre's_charge_e": {"intrinsic": 0.92, "Bader": 1.51}, "centre's_intrinsic_spin_population": 0.56, "dipole_moment_D": 1.58, "highest_filled_level_eV": -5.27, "orbital_gap_eV": 2.96, "zero_point_energy_kJ_per_mol": 202.9, "entropy_at_298_K_J_per_mol_K": 341, "strongest_harmonic_infrared_bands_[cm⁻¹,km/mol]": [[555, 172], [588, 209], [677, 115], [1561, 108], [3654, 53]], "atoms_Å": "Ge 0.000 0.000 0.000; N 0.364 -1.488 -1.032; H 0.777 -1.243 -1.922; H -0.423 -2.101 -1.196; N 0.651 -0.422 1.676; H 0.710 -1.422 1.823; H 0.151 -0.007 2.450; N 1.147 1.303 -0.632; H 1.622 1.791 0.117; H 0.726 1.983 -1.249"}}, {"species": "Me", "name": "methyl radical", "formula": "CH3", "smiles": "[CH3]", "spin": "doublet", "⟨S²⟩_in_ωB97M-V": 0.753}], "run_times": ["search over shapes, conformers and spins, with the learned potential OrbMol-v2, 3 runs (4 to 14 atoms): 14 to 75 s each on 4 vCPUs (AMD EPYC).", "PBE0-D3(BJ) relaxations and vibrations, in the DFT code, 3 runs (4 to 14 atoms): 14 to 228 s each on 4 vCPUs (AMD EPYC, Intel Xeon).", "single points in four functionals, with PBE0's charges and bond orders, in the DFT code, 3 runs (4 to 14 atoms): 15 to 107 s each on 4 vCPUs (AMD EPYC).", "CCSD(T) in a triple-zeta basis, and MP2 in a quadruple-zeta one, in the DFT code (14 atoms): 65 s on 16 vCPUs (AMD EPYC).", "CCSD(T) in a triple-zeta basis, and MP2 in a quadruple-zeta one, in the DFT code (10 atoms): 169 s on 8 vCPUs (AMD EPYC).", "CCSD(T) in a triple-zeta basis, and MP2 in a quadruple-zeta one, in the DFT code (4 atoms): 4 s on 4 vCPUs (AMD EPYC).", "PBE0-D3(BJ) single points of the two unrelaxed fragments, in the DFT code (10 atoms): 8 s on 4 vCPUs (AMD EPYC)."]}